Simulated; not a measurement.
{"formula": "Mg14CuZn", "space_group": "P-6m2", "property": "orbital make-up of the electronic states", "method": {"name": "r²SCAN, with Löwdin's projections of the states", "program": "our DFT code", "known_error": "In our tests on 61 crystals, our DFT code and VASP agreed within 0.05 eV on a centre and 1 point on a share nine times in ten, but another choice of orbitals often changes a share by 10 to 60% of itself, and typically moves a centre by 0.1 eV, or by 0.3 for an early metal's d and 0.7 for a metal's p."}, "notes": ["Our DFT code projects the states on free atoms' orbitals, made orthogonal by Löwdin's method, and our own script averages over energy, so counts and shares are approximate.", "A shell's centre is the mean energy of the middle 80% of its filled states, over all its element's atoms, and its marks are the means around their 10% and 90% points. Its count includes its share of the bonds, so a formally empty shell has one too.", "In our tests against measurement (in arXiv:1505.05245 and arXiv:2007.11150), r²SCAN put the d states of Zn and Cd 1.6 to 3.2 eV too high.", "Energies are from the Fermi level, and states are counted down to −12 eV, or −17 for Zn 3d. A shell may have gaps between its marks, so its centre is a mean and needn't be a level. Weight in a distant band can pull a mark far out, and the centre too.", "Densities of states are of both spins, and are converged to about 5%, except beside narrow peaks and in dips. Those at the Fermi level are averaged over about 0.1 eV, so beside a steep edge they take in its tail."], "caution": "Some of these results are doubtful; see the notes after them.", "structure": {"cell": {"a": 6.224, "c": 9.924}, "sites": [["Mg", "2g", 0, 0, 0.2511], ["Mg", "3j", 0.8344, 0.1656, 0], ["Mg", "3k", 0.8332, 0.1668, 0.5], ["Mg", "6n", 0.495, 0.505, 0.2467], ["Cu", "1c", "1/3", "2/3", 0], ["Zn", "1d", "1/3", "2/3", 0.5]], "relaxed_in": "r²SCAN", "starting_structure": "a calculated one from the Alexandria database"}, "values": {"filled_shells": {"Cu 3d": {"electrons_per_atom": 9.9, "centre_eV": -2.85, "lower_mark_eV": -3.2, "upper_mark_eV": -2.4}, "Zn 3d": {"electrons_per_atom": 10.0, "centre_eV": -7.41, "lower_mark_eV": -7.5, "upper_mark_eV": -7.4}}, "states_at_the_fermi_level_per_eV_per_atom": 0.35, "mean_states_per_eV_per_atom_in_ranges_from_the_fermi_level": {"−1.5 to 0 eV": 0.36, "−0.3 to 0 eV": 0.31, "0 to 0.3 eV": 0.31, "0 to 1.5 eV": 0.4}, "shares_at_the_fermi_level_percent": {"Cu 3d": 1, "the rest": 99}, "states_at_the_fermi_level_per_eV_per_atom_of_its_element": {"Cu 3d": 0.059, "Zn 3d": 0.004}}, "ground_state": {"method": "r²SCAN", "program": "our DFT code", "energy_above_hull_meV_per_atom": 62, "magnetic_order": "none"}, "notes_on_the_results": {"notes": ["Within 1.5 eV of the Fermi level the density of states, per eV and atom and averaged over about 0.1 eV, is highest (0.49) at +1.15 eV. Within 1.5 eV of the Fermi level it is lowest (0.28) at −0.25 eV.", "The rest of the states lies in shells that aren't named, such as most elements' outer s, or in no orbital, as between the atoms. At the Fermi level it is so large that the named shells are a poor description. Most metals' empty p shells aren't projected on, so their neighbours' counts and shares take in part of that weight."]}, "run_times": {"this_property": ["Our DFT code, r²SCAN single point with density of states (16 atoms, 196 k-points, 1,008-point k-mesh for the density of states): 32 s on 16 vCPUs (AMD EPYC)."]}}